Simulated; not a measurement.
{"formula": "LaBO3", "space_group": "P2_1/m", "property": "point defect", "of": {"defect": "Cl on O's site", "site": ["O", "2e", 0.8264, 0.25, 0.8836]}, "method": {"name": "HSE06 supercell at one k-point, with the atoms held where r²SCAN left them after a search in PBEsol, and corrected for its size", "program": "VASP 6.6.1, with our DFT code for the band gap and the permittivities, and pydefect 0.10.1 for the correction"}, "notes": ["Charges from +1 to −1 were calculated, in a supercell of 60 atoms whose images lie 10.0 Å apart. There, at one mean-value k-point, away from Γ, VASP relaxed twelve defect structures with PBEsol, and then, with r²SCAN, the best at each charge that the defect held. A relaxation stops, often at its first step in the second functional, once it is predicted to gain under 4 meV more in the first or 8 meV in the second, and that gain is counted. One that runs out of steps may have up to 50 meV left. The size correction (after Kumagai and Oba) uses a static permittivity of 11.9 to 17.5 by axis. Of two sites it is on the one that is lowest at a charge of +1, by 0.04 eV in PBEsol. Its other charges were started only there, and on another site its levels may differ.", "Only the nearest neighbours are listed, so longer bonds may be left out.", "The remaining notes are on the crystal's structure and ground state.", "A real form can lie above another if it is made at high pressure or temperature. DFT can also misrank two forms, as r²SCAN puts rutile above anatase, and hcp Co above bcc.", "The gap in r²SCAN is typically 20 to 30% too narrow, by our tests."], "caution": "Some of these results are doubtful; see the notes after them.", "structure": {"cell": {"a": 4.188, "b": 5.09, "c": 6.339, "beta": 107.87}, "sites": [["La", "2e", 0.12, 0.25, 0.2756], ["B", "2e", 0.4974, 0.25, 0.753], ["O", "2e", 0.8264, 0.25, 0.8836], ["O", "4f", 0.3421, 0.0173, 0.6721]], "relaxed_in": "r²SCAN", "starting_structure": "a measured one from the Crystallography Open Database"}, "values": {"host_band_gap_eV": 6.25, "stable_charges": [1, 0, -1], "transition_levels": [{"charges": "+1/0", "above_valence_band_eV": 4.59, "below_conduction_band_eV": 1.66}, {"charges": "0/-1", "above_valence_band_eV": 4.62, "below_conduction_band_eV": 1.64}]}, "ground_state": {"method": "r²SCAN", "program": "our DFT code", "energy_above_hull_meV_per_atom": 16, "magnetic_order": "none"}, "notes_on_the_results": {"notes": ["VASP then ran HSE06 on three of the defect's structures and on the perfect cell, with the atoms held. Those are the states that were stable in r²SCAN or might become so, and the hybrid hasn't tested any other charge. The valence-band top is the perfect cell's highest level, moved by r²SCAN's step from its k-point to the true top, and the gap of 6.3 eV is HSE06's by our DFT code.", "As the Fermi level rises through the gap, the defect's charge goes from +1 to 0, then −1. (+1/0) lies 4.59 eV above the valence-band top and 1.66 eV below the conduction-band bottom. (0/−1) lies 4.62 eV above the valence-band top and 1.64 eV below the conduction-band bottom.", "Counting from the valence-band top, the study from r²SCAN's energies, in the same gap, has (+1/0) at 4.39 eV; (0/−1) at 4.56 eV.", "At a charge of +1, it has 1 B at 1.92 Å and 1 La at 2.77 Å, where O had 1 B at 1.37 Å and 1 La at 2.41 Å, and lies 0.3 Å off the site. At a charge of 0, with one unpaired electron and 56% of the atoms' spin on one B, it has 2 B at 2.40 to 2.65 Å, 3 La at 2.70 to 2.87 Å and 4 O at 2.80 to 2.87 Å, where O had 1 B at 1.37 Å, 2 O at 2.38 Å and 3 La at 2.41 to 2.77 Å, and lies 0.6 Å off the site. At a charge of −1, it has 2 B at 2.46 to 2.67 Å, 3 La at 2.69 to 2.87 Å and 2 O at 2.75 Å, where O had 1 B at 1.37 Å and 3 La at 2.41 to 2.77 Å, and lies 1.0 Å off the site, and one B atom has moved 0.7 Å off its site.", "Much of the conduction-band bottom lies on La, whose 4f levels r²SCAN misplaces, so the defect's levels are less sure than usual.", "The charge 0 is stable by only 0.02 eV, which is within this method's error, so it may not be stable at all. HSE06 often makes so wide a gap too narrow, by a few tenths of an eV or, in the widest, by over 2 eV, so levels may lie further from one edge or both than is given, and one just inside the true gap may be missed.", "The remaining notes are on the crystal's structure and ground state.", "The crystal lies 16 meV per atom above another structure of this formula, a measured one (COD 2208746) in space group Pnma."], "on_the_method": {"known_error": "Twenty donors' levels were 0.13 eV from measured ones on average, but the eight deeper than 0.1 eV were 0.3 off and the worst 1.2."}}, "run_times": {"this_property": ["Our DFT code, r²SCAN single point (10 atoms, 72 k-points): 7 s on 4 vCPUs (AMD EPYC).", "Our DFT code, HSE06 single point with band energies (10 atoms, 40 k-points, bands at 3 k-points): 35 s on 16 vCPUs (AMD EPYC).", "Our DFT code, r²SCAN single point with band energies (10 atoms, 144 k-points, bands at 4 k-points): 9 s on 4 vCPUs (AMD EPYC).", "Our DFT code, r²SCAN DFPT Γ-point phonons, permittivity and Born charges with their ground state (10 atoms, 72 k-points, further k-points of its own for the field's response): 13 s on 16 vCPUs (AMD EPYC).", "pydefect, finite-size charge corrections, 13 runs: 2 to 3 s each on 4 vCPUs, summing to 34 s.", "Its runs, timed or not, include those on the perfect crystal, and the semilocal search for the defect's structures."]}}